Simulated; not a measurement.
{"formula": "Rb2Pb(SeO4)2", "space_group": "R-3m", "property": "dielectric response", "method": {"name": "r²SCAN perturbation theory, at 0 K", "program": "dft", "known_error": "In our tests of r²SCAN on salts of Pb or Bi, without spin–orbit coupling, no electronic permittivity under 10 was compared with a measurement."}, "notes": ["The indices and the reflectance, at normal incidence, hold well below the gap and above the vibrations, and the polarisability is by Clausius and Mossotti's relation. A single permittivity is a mean over directions, and the single index and the reflectance follow from the mean electronic permittivity. The principal indices are listed lowest first, and the birefringence is their spread.", "Tensors have x along a and y in the plane of a and b, and a Born tensor is that of the atom at its site's listed position, with a row for each direction of the field. An element's sites are numbered in the structure's order.", "The listed frequencies are harmonic, at Γ and transverse, with each degenerate set given once, and a negative one is imaginary. Stability away from Γ wasn't calculated.", "The remaining notes are on the crystal's structure and ground state.", "The gap in r²SCAN is typically 20 to 30% too narrow, by our tests.", "With spin–orbit coupling a gap in r²SCAN is usually too narrow, so it needn't be nearer the real one than the gap without."], "caution": "Some of these results are doubtful; see the notes after them.", "values": {"static_permittivity": null, "electronic_permittivity": 3.07, "ionic_permittivity": null, "refractive_index": 1.75, "principal_refractive_indices": [1.69, 1.782, 1.782], "birefringence": 0.092, "reflectance_below_the_gap": 0.075, "electronic_polarisability_Å3_per_formula_unit": 20.7, "static_permittivity_tensor": null, "electronic_permittivity_tensor": [[3.18, 0, 0], [0, 3.18, 0], [0, 0, 2.86]], "born_charges_e": [{"site": "Rb", "mean": 1.35, "tensor": [[1.23, 0, 0], [0, 1.23, 0], [0, 0, 1.61]]}, {"site": "Pb", "mean": 3.17, "tensor": [[3.35, 0, 0], [0, 3.35, 0], [0, 0, 2.8]]}, {"site": "Se", "mean": 3.37, "tensor": [[3.87, 0, 0], [0, 3.87, 0], [0, 0, 2.36]]}, {"site": "O1", "mean": -1.39, "tensor": [[-1.28, 0, 0], [0, -1.28, 0], [0, 0, -1.6]]}, {"site": "O2", "mean": -1.64, "tensor": [[-2.2, 0.64, -0.06], [0.64, -1.46, 0.04], [0.03, -0.02, -1.26]]}], "infrared_active_frequencies_cm-1": [-21, 83, 85, 121, 121, 322, 385, 408, 823, 824, 904], "permittivity_that_each_adds": null, "other_optical_frequencies_cm-1": [87, 95, 101, 133, 134, 138, 138, 331, 402, 456, 831, 832, 901], "highest_polar_longitudinal_frequency_cm-1": 928}, "structure": {"cell": {"a": 5.783, "c": 21.987}, "sites": [["Rb", "6c", 0, 0, 0.1988], ["Pb", "3a", 0, 0, 0], ["Se", "6c", 0, 0, 0.3975], ["O", "6c", 0, 0, 0.3232], ["O", "18h", 0.1556, 0.8444, 0.5771]], "relaxed_in": "r²SCAN", "starting_structure": "a calculated one from the Materials Cloud three-dimensional crystals database, as copied in the data set Massive Atomic Diversity"}, "ground_state": {"method": "r²SCAN", "program": "dft", "energy_above_hull_meV_per_atom": 0, "magnetic_order": "none"}, "notes_on_the_results": {"notes": ["The static permittivity is too unsure to count as a result. A polar vibration, at 21i cm⁻¹, is too near zero to tell whether the crystal would distort, since for such a vibration a real frequency under 23 cm⁻¹ can't be told from an imaginary one. From the electrons and the real vibrations alone, the static permittivity would be 8.61 in the plane of a and b and 7.76 along c, with a mean of 8.33. That leaves out a polar vibration that came out imaginary or at zero, so a real crystal's value may be far higher for a field along that vibration's dipole.", "The lowest optical vibration's kinetic energy is 47% Pb and 41% O, and the highest one's 83% O and 17% Se.", "By site, the lowest vibration's kinetic energy is 47% Pb, 31% O1 and 11% O2.", "The structure's symmetry forbids piezoelectricity."]}, "run_times": {"this_property": ["r²SCAN DFPT Γ-point phonons, permittivity and Born charges with their ground state (13 atoms, 50 k-points, further k-points of its own for the field's response): 21 s on 16 vCPUs (AMD EPYC)."]}}